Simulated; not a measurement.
{"formula": "Ti4ZnGeN2", "space_group": "P-6m2", "property": "Bader charges", "method": {"name": "r²SCAN, with Bader's analysis of the density", "program": "our DFT code", "known_error": "In our tests on over 100 crystals, our DFT code's and VASP's mean charges of an element differed by 0.01 e in the median, and by about 0.3 e at most, in perchlorates, where our DFT code's match a calculation with all the electrons."}, "notes": ["A Bader charge is not an oxidation state: in a salt it's usually smaller, and in an alloy it also counts how the atoms share the space.", "Our own script averages the atoms' charges, and gives any maximum of the density on a bond between two like atoms of a non-metal or metalloid to those atoms.", "Electrons between the atoms, as in an electride, count as an atom's unless the density has a maximum there."], "values": {"mean_charges_e": {"Ti": 1.46, "Zn": -0.95, "Ge": -1.08, "N": -1.91}, "mean_basin_volumes_Å3": {"Ti": 9.7, "Zn": 20.6, "Ge": 20.6, "N": 11.4}}, "structure": {"cell": {"a": 3.017, "c": 13.064}, "sites": [["Ti", "2g", 0, 0, 0.3418], ["Ti", "2h", "1/3", "2/3", 0.1678], ["Zn", "1a", 0, 0, 0], ["Ge", "1d", "1/3", "2/3", 0.5], ["N", "2i", "2/3", "1/3", 0.2523]], "relaxed_in": "r²SCAN", "starting_structure": "a calculated one from the Open Quantum Materials Database"}, "ground_state": {"method": "r²SCAN", "program": "our DFT code", "energy_above_hull_meV_per_atom": 65, "magnetic_order": "none"}, "run_times": {"this_property": ["Our DFT code, r²SCAN single point with Bader charges (8 atoms, 1,024 k-points): 23 s on 4 vCPUs (AMD EPYC)."]}}